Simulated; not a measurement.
{"formula": "Sr2Ni2Zn3", "space_group": "C2/m", "property": "orbital make-up of the electronic states", "method": {"name": "r²SCAN, with Löwdin's projections of the states", "program": "our DFT code", "known_error": "In our tests on 61 crystals, our DFT code and VASP agreed within 0.05 eV on a centre and 1 point on a share nine times in ten, but another choice of orbitals often changes a share by 10 to 60% of itself, and typically moves a centre by 0.1 eV, or by 0.3 for an early metal's d and 0.7 for a metal's p."}, "notes": ["Our DFT code projects the states on free atoms' orbitals, made orthogonal by Löwdin's method, and our own script averages over energy, so counts and shares are approximate.", "A shell's centre is the mean energy of the middle 80% of its filled states, over all its element's atoms, and its marks are the means around their 10% and 90% points. Its count includes its share of the bonds, so a formally empty shell has one too.", "In our tests against measurement (in arXiv:1505.05245 and arXiv:2007.11150), r²SCAN put the d states of Zn and Cd 1.6 to 3.2 eV too high.", "Energies are from the Fermi level, and states are counted down to −12 eV, or −17 for Zn 3d. A shell may have gaps between its marks, so its centre is a mean and needn't be a level. Weight in a distant band can pull a mark far out, and the centre too.", "Densities of states are of both spins, and are converged to about 5%, except beside narrow peaks and in dips. Those at the Fermi level are averaged over about 0.1 eV, so beside a steep edge they take in its tail.", "The rest of the states lies in shells that aren't named, such as most elements' outer s, or in no orbital, as between the atoms. Most metals' empty p shells aren't projected on, so their neighbours' counts and shares take in part of that weight.", "The empty d shell of Sr is projected on for the shares, and not for the counts.", "The d shell of Sr is wide enough to take in part of the neighbours' states, so its weight at the Fermi level can be too high."], "structure": {"cell": {"a": 10.873, "b": 4.03, "c": 7.344, "beta": 119.86}, "sites": [["Sr", "4i", 0.3662, 0, 0.2369], ["Ni", "4i", 0.3789, 0, 0.8045], ["Zn", "2a", 0, 0, 0], ["Zn", "4i", 0.1637, 0, 0.4266]], "relaxed_in": "r²SCAN", "starting_structure": "a calculated one from the Alexandria database"}, "values": {"filled_shells": {"Ni 3d": {"electrons_per_atom": 9.1, "centre_eV": -1.52, "lower_mark_eV": -2.4, "upper_mark_eV": -0.8}, "Zn 3d": {"electrons_per_atom": 10.0, "centre_eV": -7.28, "lower_mark_eV": -7.7, "upper_mark_eV": -6.9}}, "states_at_the_fermi_level_per_eV_per_atom": 0.51, "mean_states_per_eV_per_atom_in_ranges_from_the_fermi_level": {"−1.5 to 0 eV": 1.18, "−0.3 to 0 eV": 0.55, "0 to 0.3 eV": 0.46, "0 to 1.5 eV": 0.55}, "shares_at_the_fermi_level_percent": {"Sr 4d": 32, "Ni 3d": 28, "Zn 3d": 1, "the rest": 39}, "states_at_the_fermi_level_per_eV_per_atom_of_its_element": {"Sr 4d": 0.58, "Ni 3d": 0.49, "Zn 3d": 0.011}}, "ground_state": {"method": "r²SCAN", "program": "our DFT code", "energy_above_hull_meV_per_atom": 30, "magnetic_order": "none"}, "notes_on_the_results": {"notes": ["Within 1.5 eV of the Fermi level the density of states, per eV and atom and averaged over about 0.1 eV, is highest (3.27) at −1.45 eV. It stays above half of that from −1.73 to −1.12 eV, which reaches beyond those 1.5 eV. Within 1.5 eV of the Fermi level it is lowest (0.44) at +0.25 eV."]}, "run_times": {"this_property": ["Our DFT code, r²SCAN single point with density of states, 2 runs (7 atoms, 10×10×10 k-mesh, 19×19×19 k-mesh for the density of states): 49 to 73 s each on 16 vCPUs (AMD EPYC).", "Of these, the runs added for the analysis of the shells (methods run: r²SCAN) used 19 vCPU-minutes.", "Of these, the runs added for the analysis of the Fermi level (methods run: r²SCAN) used 13 vCPU-minutes.", "A calculation may also rest on runs that weren't added for it."]}}